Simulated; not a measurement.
{"pair": "Sb–Cs", "atomic_numbers": [51, 55], "series": ["Short-range repulsion between Sb and another atom", "Short-range repulsion between Cs and another atom"], "about": "The energy of two neutral atoms as they're pushed together, over that of the separate atoms in the same method. It sets how an ion scatters and slows in plasma etching, sputtering and implantation. Each value is that of the lowest electronic state found with the nuclei at rest. A real collision can be too fast to stay in that state, and can eject electrons, and in a solid the neighbours change the last few eV.", "method": "All-electron calculations in PySCF, spin-unrestricted, with scalar relativity (spin-free X2C), Gaussian nuclei, density fitting and no spin–orbit coupling. The basis is Dyall's uncontracted all-electron triple-zeta one, to which we added even-tempered diffuse functions, and d and f functions in its gaps. It has no counterpoise correction. Of the functionals, r²SCAN is the main one, and only ωB97M-V has a term for dispersion.", "search": "At each distance r²SCAN searched the spins and the numbers of filled σ, π, δ and φ orbitals, in the like double-zeta basis, with real orbitals and the symmetry C2v. It moved one electron at a time, tried the neighbouring distances' configurations and orbitals, and tried opposite spins on the two atoms. The other methods ranked up to twelve of its configurations within 2 eV of its lowest, in that basis. Its own lowest few and each of theirs were then run in the triple-zeta basis, where each method gives its lowest. They all start from r²SCAN's orbitals, so they can miss a state that it puts higher or lacks, as where Hartree–Fock would part the two spins further, or slide into another of the same symmetry. No solution's stability was tested, so one may be a saddle point, and too high. For each free atom, up to eight within 2 eV were run in every method. A d-block atom was also run from every high-spin filling of its s and d orbitals, and of their hybrids. Under about 100 eV, Hartree–Fock then made a like search of its own for the pair, and gives the lower of its two results. MP2 and CCSD(T) weren't run on that search's states.", "correlated_methods": "CCSD(T) is unrestricted MP2 in the triple-zeta basis, plus the difference between CCSD(T) and MP2 in the double-zeta one, without its highest empty orbitals. For the pair it's the lowest over the configurations that are lowest in r²SCAN, ωB97M-V or MP2. A run with an amplitude over 0.6 has broken down, and isn't counted, for the pair or for an atom. CCSD(T) also needs the same Hartree–Fock determinant in both bases. So under 100 eV it isn't given where a jump in the difference between their MP2 correlation energies suggests otherwise, as at about 0.2% of points. MP2 and CCSD(T) correlate the outer 24 of the 106 electrons, and are given only at distances where a gap still lies between those and the rest. In MP2 tests of four heavy pairs that freeze shallow shells, that raised the repulsion by up to 4% at 20 to 110 eV, and by up to 16% at a few eV.", "formulas": "ZBL, Kr–C and Molière aren't calculations of this pair. They're the general screened Coulomb formulas that simulators of sputtering and implantation use, with the last two on Firsov's screening length, as in SDTrimSP's manual (Mutzke et al., report IPP 2019-02).", "numerical_checks": "A sample of 89 pairs was searched again, about twice as widely. Atoms with open d shells are the hardest to search, and there is one such atom in 39 of those pairs, and two in 14. Of the sample's 1845 distances, the second search was over 0.05 eV lower at 5 (at worst by 0.08 eV, for Mg–La at 2.2 Å, or 4% of its energy of 2.11 eV), and the first at 4 (at worst by 0.12 eV, for Br–Zr at 2 Å, or 7.1% of its energy of -1.67 eV). At 24 test geometries of 12 pairs, a much finer grid, exact integrals on the same density, and dropping fewer nearly dependent functions each moved r²SCAN's repulsion by at most 0.004 eV, and at most 0.7%.", "lab_check": "This sort of pair hasn't been checked against measurements, which we have only for pairs of noble gases. Pairs of noble gases missed our check against 26 curves of 14 pairs, which were fitted to the scattering of fast beams between 1954 and 1974, and mostly come from one review (Leonas, Sov. Phys. Usp. 15, 266 (1973)). At the middles of those curves, from 0.4 to 78 eV, r²SCAN's closest approach is off by a mean 5.4% (the mark was 5%, the signed mean is +3.7% and the worst 13%), CCSD(T)'s by 5.4% and the ZBL formula's by 9.7%. In its changes between pairs, of a mean 0.61 Å, r²SCAN is off by 21% (the mark was a third), with the right sign in 219 of the 222 over 0.1 Å.", "free_atoms_in_r²SCAN": {"Sb": {"spin": 3, "highest_filled_level_eV": -5.83}, "Cs": {"spin": 1, "highest_filled_level_eV": -2.32}}, "energies_eV": [{"distance_Å": 0.35, "r²SCAN": 10021.0, "LDA": 9993.1, "PBE0": 10015.5, "ωB97M-V": 10021.5, "Hartree–Fock": 10040.3, "ZBL": 10511.9, "Kr–C": 9602.4, "Molière": 10919.4}, {"distance_Å": 0.4, "r²SCAN": 7023.3, "LDA": 6997.8, "PBE0": 7019.6, "ωB97M-V": 7024.9, "Hartree–Fock": 7047.8, "ZBL": 7235.7, "Kr–C": 6556.5, "Molière": 7798.7}, {"distance_Å": 0.45, "r²SCAN": 5043.9, "LDA": 5020.7, "PBE0": 5040.7, "ωB97M-V": 5045.7, "Hartree–Fock": 5069.3, "MP2": 5059.4, "CCSD(T)": 5061.9, "ZBL": 5121.8, "Kr–C": 4597.8, "Molière": 5688.0}, {"distance_Å": 0.5, "r²SCAN": 3721.1, "LDA": 3701.2, "PBE0": 3719.2, "ωB97M-V": 3723.4, "Hartree–Fock": 3747.2, "MP2": 3735.7, "CCSD(T)": 3739.0, "ZBL": 3708.4, "Kr–C": 3296.3, "Molière": 4213.0}, {"distance_Å": 0.6, "r²SCAN": 2074.4, "LDA": 2058.6, "PBE0": 2074.8, "ωB97M-V": 2078.8, "Hartree–Fock": 2103.5, "MP2": 2085.1, "CCSD(T)": 2090.8, "ZBL": 2049.0, "Kr–C": 1785.7, "Molière": 2388.4}, {"distance_Å": 0.7, "r²SCAN": 1239.3, "LDA": 1226.8, "PBE0": 1239.5, "ωB97M-V": 1242.8, "Hartree–Fock": 1263.9, "MP2": 1247.6, "CCSD(T)": 1252.1, "ZBL": 1193.5, "Kr–C": 1020.1, "Molière": 1396.0}, {"distance_Å": 0.8, "r²SCAN": 790.9, "LDA": 780.7, "PBE0": 790.7, "ωB97M-V": 793.5, "Hartree–Fock": 809.0, "MP2": 799.5, "CCSD(T)": 801.1, "ZBL": 723.0, "Kr–C": 605.5, "Molière": 833.5}, {"distance_Å": 0.9, "r²SCAN": 507.2, "LDA": 499.6, "PBE0": 506.7, "ωB97M-V": 508.7, "Hartree–Fock": 519.7, "MP2": 513.0, "CCSD(T)": 514.1, "ZBL": 451.9, "Kr–C": 369.5, "Molière": 505.7}, {"distance_Å": 1.0, "r²SCAN": 328.3, "LDA": 322.3, "PBE0": 327.7, "ωB97M-V": 329.2, "Hartree–Fock": 337.5, "MP2": 331.9, "CCSD(T)": 332.8, "ZBL": 289.9, "Kr–C": 230.1, "Molière": 310.7}, {"distance_Å": 1.1, "r²SCAN": 218.2, "LDA": 213.6, "PBE0": 217.8, "ωB97M-V": 218.8, "Hartree–Fock": 225.1, "MP2": 220.5, "CCSD(T)": 221.2, "ZBL": 190.3, "Kr–C": 145.5, "Molière": 192.8}, {"distance_Å": 1.2, "r²SCAN": 149.1, "LDA": 145.4, "PBE0": 148.8, "ωB97M-V": 149.5, "Hartree–Fock": 154.6, "MP2": 150.5, "CCSD(T)": 151.1, "ZBL": 127.5, "Kr–C": 93.09, "Molière": 120.7}, {"distance_Å": 1.3, "r²SCAN": 104.0, "LDA": 100.8, "PBE0": 103.7, "ωB97M-V": 104.2, "Hartree–Fock": 108.7, "MP2": 104.8, "CCSD(T)": 105.4, "ZBL": 87.01, "Kr–C": 60.1, "Molière": 76.03}, {"distance_Å": 1.4, "r²SCAN": 73.25, "LDA": 70.41, "PBE0": 72.96, "ωB97M-V": 73.37, "Hartree–Fock": 77.49, "MP2": 73.76, "CCSD(T)": 74.38, "ZBL": 60.4, "Kr–C": 39.08, "Molière": 48.2}, {"distance_Å": 1.5, "r²SCAN": 51.66, "LDA": 49.16, "PBE0": 51.41, "ωB97M-V": 51.72, "Hartree–Fock": 55.56, "MP2": 52.04, "CCSD(T)": 52.62, "ZBL": 42.58, "Kr–C": 25.57, "Molière": 30.71}, {"distance_Å": 1.6, "r²SCAN": 36.31, "LDA": 34.1, "PBE0": 36.09, "ωB97M-V": 36.32, "Hartree–Fock": 39.91, "MP2": 36.63, "CCSD(T)": 37.15, "ZBL": 30.43, "Kr–C": 16.81, "Molière": 19.65}, {"distance_Å": 1.8, "r²SCAN": 17.59, "LDA": 15.88, "PBE0": 17.46, "ωB97M-V": 17.58, "Hartree–Fock": 20.72, "MP2": 17.89, "CCSD(T)": 18.27, "ZBL": 16.12, "Kr–C": 7.358, "Molière": 8.141}, {"distance_Å": 2.0, "r²SCAN": 8.262, "LDA": 6.885, "PBE0": 8.183, "ωB97M-V": 8.234, "Hartree–Fock": 11.02, "MP2": 8.567, "CCSD(T)": 8.83, "ZBL": 8.872, "Kr–C": 3.263, "Molière": 3.414}, {"distance_Å": 2.2, "r²SCAN": 3.714, "LDA": 2.564, "PBE0": 3.664, "ωB97M-V": 3.648, "Hartree–Fock": 6.161, "MP2": 4.027, "CCSD(T)": 4.18, "ZBL": 5.031, "Kr–C": 1.462, "Molière": 1.446}, {"distance_Å": 2.4, "r²SCAN": 1.559, "LDA": 0.569, "PBE0": 1.519, "ωB97M-V": 1.43, "Hartree–Fock": 3.715, "MP2": 1.867, "CCSD(T)": 1.922, "ZBL": 2.917, "Kr–C": 0.66, "Molière": 0.618}, {"distance_Å": 2.6, "r²SCAN": 0.491, "LDA": -0.277, "PBE0": 0.543, "ωB97M-V": 0.388, "Hartree–Fock": 2.189, "MP2": 0.88, "CCSD(T)": 0.845, "ZBL": 1.72, "Kr–C": 0.3, "Molière": 0.266}, {"distance_Å": 2.8, "r²SCAN": -0.436, "LDA": -0.912, "PBE0": -0.372, "ωB97M-V": -0.421, "Hartree–Fock": 1.006, "MP2": 0.008, "CCSD(T)": 0.012, "ZBL": 1.027, "Kr–C": 0.137, "Molière": 0.115}, {"distance_Å": 3.0, "r²SCAN": -0.909, "LDA": -1.279, "PBE0": -0.833, "ωB97M-V": -0.923, "Hartree–Fock": 0.344, "MP2": -0.482, "CCSD(T)": -0.506, "ZBL": 0.619, "Kr–C": 0.063, "Molière": 0.05}], "closest_approach": {"about": "The turning point of a head-on collision with that energy in the centre-of-mass frame, by interpolating each method's energies.", "values": [{"energy_eV": 1, "distance_Å": {"r²SCAN": 2.495, "LDA": 2.34, "PBE0": 2.498, "ωB97M-V": 2.471, "Hartree–Fock": 2.801, "MP2": 2.574, "CCSD(T)": 2.567, "ZBL": 2.81, "Kr–C": 2.295, "Molière": 2.287}, "formulas'_errors_in_%_of_r²SCAN's_distance": {"ZBL": 12.6, "Kr–C": -8.0, "Molière": -8.4}, "of_the_methods_but_Hartree–Fock": {"spread_in_%_of_r²SCAN's_distance": 9.4, "against_ZBL": "all stop the atoms closer together"}}, {"energy_eV": 3, "distance_Å": {"r²SCAN": 2.252, "LDA": 2.171, "PBE0": 2.248, "ωB97M-V": 2.245, "Hartree–Fock": 2.486, "MP2": 2.277, "CCSD(T)": 2.286, "ZBL": 2.39, "Kr–C": 2.021, "Molière": 2.03}, "formulas'_errors_in_%_of_r²SCAN's_distance": {"ZBL": 6.1, "Kr–C": -10.3, "Molière": -9.9}, "of_the_methods_but_Hartree–Fock": {"spread_in_%_of_r²SCAN's_distance": 5.1, "against_ZBL": "all stop the atoms closer together"}}, {"energy_eV": 10, "distance_Å": {"r²SCAN": 1.95, "LDA": 1.913, "PBE0": 1.948, "ωB97M-V": 1.95, "Hartree–Fock": 2.032, "MP2": 1.958, "CCSD(T)": 1.966, "ZBL": 1.959, "Kr–C": 1.725, "Molière": 1.753}, "formulas'_errors_in_%_of_r²SCAN's_distance": {"ZBL": 0.5, "Kr–C": -11.5, "Molière": -10.1}, "of_the_methods_but_Hartree–Fock": {"spread_in_%_of_r²SCAN's_distance": 2.7, "against_ZBL": "they disagree on the sign"}}, {"energy_eV": 30, "distance_Å": {"r²SCAN": 1.653, "LDA": 1.634, "PBE0": 1.651, "ωB97M-V": 1.653, "Hartree–Fock": 1.686, "MP2": 1.656, "CCSD(T)": 1.66, "ZBL": 1.604, "Kr–C": 1.462, "Molière": 1.505}, "formulas'_errors_in_%_of_r²SCAN's_distance": {"ZBL": -2.9, "Kr–C": -11.5, "Molière": -8.9}, "of_the_methods_but_Hartree–Fock": {"spread_in_%_of_r²SCAN's_distance": 1.6, "against_ZBL": "all stop the atoms farther apart"}}, {"energy_eV": 100, "distance_Å": {"r²SCAN": 1.311, "LDA": 1.302, "PBE0": 1.31, "ωB97M-V": 1.312, "Hartree–Fock": 1.324, "MP2": 1.313, "CCSD(T)": 1.315, "ZBL": 1.263, "Kr–C": 1.184, "Molière": 1.24}, "formulas'_errors_in_%_of_r²SCAN's_distance": {"ZBL": -3.7, "Kr–C": -9.7, "Molière": -5.4}, "of_the_methods_but_Hartree–Fock": {"spread_in_%_of_r²SCAN's_distance": 1.0, "against_ZBL": "all stop the atoms farther apart"}}, {"energy_eV": 300, "distance_Å": {"r²SCAN": 1.022, "LDA": 1.017, "PBE0": 1.021, "ωB97M-V": 1.022, "Hartree–Fock": 1.028, "MP2": 1.024, "CCSD(T)": 1.025, "ZBL": 0.992, "Kr–C": 0.944, "Molière": 1.007}, "formulas'_errors_in_%_of_r²SCAN's_distance": {"ZBL": -2.9, "Kr–C": -7.6, "Molière": -1.4}, "of_the_methods_but_Hartree–Fock": {"spread_in_%_of_r²SCAN's_distance": 0.8, "against_ZBL": "all stop the atoms farther apart"}}, {"energy_eV": 1000, "distance_Å": {"r²SCAN": 0.747, "LDA": 0.744, "PBE0": 0.747, "ωB97M-V": 0.748, "Hartree–Fock": 0.752, "MP2": 0.749, "CCSD(T)": 0.749, "ZBL": 0.735, "Kr–C": 0.704, "Molière": 0.764}, "formulas'_errors_in_%_of_r²SCAN's_distance": {"ZBL": -1.7, "Kr–C": -5.8, "Molière": 2.3}, "of_the_methods_but_Hartree–Fock": {"spread_in_%_of_r²SCAN's_distance": 0.7, "against_ZBL": "all stop the atoms farther apart"}}, {"energy_eV": 3000, "distance_Å": {"r²SCAN": 0.536, "LDA": 0.535, "PBE0": 0.536, "ωB97M-V": 0.536, "Hartree–Fock": 0.537, "MP2": 0.536, "CCSD(T)": 0.537, "ZBL": 0.535, "Kr–C": 0.515, "Molière": 0.559}, "formulas'_errors_in_%_of_r²SCAN's_distance": {"ZBL": -0.2, "Kr–C": -3.9, "Molière": 4.3}, "of_the_methods_but_Hartree–Fock": {"spread_in_%_of_r²SCAN's_distance": 0.4, "against_ZBL": "all stop the atoms farther apart"}}]}, "momentum_transfer_cross_section": {"about": "The classical scattering integral of 1 − cos θ over the impact area, at that energy in the centre-of-mass frame, by our own quadrature. A calculated curve counts only where it's positive, so the pair's attraction is left out. The nuclear stopping is the energy that the moving atom loses to one at rest, integrated over the impact area, and so is that area times half its loss in a head-on collision. It's for the elements' mean masses, and leaves out electronic stopping.", "values": [{"energy_eV": 100, "area_Å²": {"r²SCAN": 6.28, "LDA": 6.19, "PBE0": 6.27, "ωB97M-V": 6.29, "Hartree–Fock": 6.41, "MP2": 6.29, "CCSD(T)": 6.31, "ZBL": 5.77, "Kr–C": 5.0, "Molière": 5.42}, "formulas'_errors_in_%_of_r²SCAN's_area": {"ZBL": -8.1, "Kr–C": -20.4, "Molière": -13.7}, "nuclear_stopping": {"Sb on Cs": {"energy_in_the_laboratory_eV": 192, "eV_Å²": {"r²SCAN": 601.0, "ZBL": 552.0}}, "Cs on Sb": {"energy_in_the_laboratory_eV": 209, "eV_Å²": {"r²SCAN": 656.0, "ZBL": 602.0}}}}, {"energy_eV": 300, "area_Å²": {"r²SCAN": 3.89, "LDA": 3.85, "PBE0": 3.89, "ωB97M-V": 3.9, "Hartree–Fock": 3.94, "MP2": 3.91, "CCSD(T)": 3.91, "ZBL": 3.63, "Kr–C": 3.26, "Molière": 3.66}, "formulas'_errors_in_%_of_r²SCAN's_area": {"ZBL": -6.7, "Kr–C": -16.2, "Molière": -5.8}, "nuclear_stopping": {"Sb on Cs": {"energy_in_the_laboratory_eV": 575, "eV_Å²": {"r²SCAN": 1120.0, "ZBL": 1040.0}}, "Cs on Sb": {"energy_in_the_laboratory_eV": 627, "eV_Å²": {"r²SCAN": 1220.0, "ZBL": 1140.0}}}}, {"energy_eV": 1000, "area_Å²": {"r²SCAN": 2.16, "LDA": 2.15, "PBE0": 2.16, "ωB97M-V": 2.16, "Hartree–Fock": 2.18, "MP2": 2.17, "CCSD(T)": 2.17, "ZBL": 2.05, "Kr–C": 1.88, "Molière": 2.19}, "formulas'_errors_in_%_of_r²SCAN's_area": {"ZBL": -5.1, "Kr–C": -13.0, "Molière": 1.5}, "nuclear_stopping": {"Sb on Cs": {"energy_in_the_laboratory_eV": 1916, "eV_Å²": {"r²SCAN": 2070.0, "ZBL": 1960.0}}, "Cs on Sb": {"energy_in_the_laboratory_eV": 2092, "eV_Å²": {"r²SCAN": 2260.0, "ZBL": 2140.0}}}}, {"energy_eV": 3000, "area_Å²": {"r²SCAN": 1.14, "LDA": 1.14, "PBE0": 1.14, "ωB97M-V": 1.14, "Hartree–Fock": 1.15, "MP2": 1.15, "CCSD(T)": 1.15, "ZBL": 1.13, "Kr–C": 1.04, "Molière": 1.24}, "formulas'_errors_in_%_of_r²SCAN's_area": {"ZBL": -1.3, "Kr–C": -8.8, "Molière": 8.2}, "nuclear_stopping": {"Sb on Cs": {"energy_in_the_laboratory_eV": 5748, "eV_Å²": {"r²SCAN": 3280.0, "ZBL": 3240.0}}, "Cs on Sb": {"energy_in_the_laboratory_eV": 6275, "eV_Å²": {"r²SCAN": 3580.0, "ZBL": 3530.0}}}}]}, "electronic_states": {"about": "In r²SCAN. The screening is the energy as a share of the bare nuclei's repulsion. The spin is the excess of electrons with one spin over those with the other, or 2S. Where S² is well over S(S + 1), the determinant mixes several spin states, and its spin needn't be the true ground state's. Other methods' spins are given where their lowest configuration's differs. A dipole is positive if the second atom's end is. The next configuration's energy is over the lowest's, and is given only where one that was run lies within 1 eV. It has to differ in its numbers of σ, π, δ or φ electrons, or of doubly filled orbitals.", "values": [{"distance_Å": 0.35, "screening": 0.0868, "electrons": "38 σ, 44 π, 20 δ, 4 φ", "spin": 0, "S²": 0.0, "highest_filled_level_eV": -2.64, "dipole_D": 4.28, "spin_in_other_methods": {"Hartree–Fock": 2}, "next_configuration_eV": 0.66, "starts_tried": 14}, {"distance_Å": 0.4, "screening": 0.0696, "electrons": "38 σ, 44 π, 20 δ, 4 φ", "spin": 0, "S²": 0.84, "highest_filled_level_eV": -4.58, "dipole_D": 1.35, "next_configuration_eV": 0.74, "starts_tried": 10}, {"distance_Å": 0.45, "screening": 0.0562, "electrons": "38 σ, 44 π, 20 δ, 4 φ", "spin": 0, "S²": 0.0, "highest_filled_level_eV": -7.35, "dipole_D": 0.11, "starts_tried": 8}, {"distance_Å": 0.5, "screening": 0.0461, "electrons": "38 σ, 44 π, 20 δ, 4 φ", "spin": 0, "S²": 0.0, "highest_filled_level_eV": -7.5, "dipole_D": -0.56, "starts_tried": 12}, {"distance_Å": 0.6, "screening": 0.0308, "electrons": "40 σ, 44 π, 20 δ, 2 φ", "spin": 0, "S²": 1.0, "highest_filled_level_eV": -4.64, "dipole_D": 1.14, "spin_in_other_methods": {"LDA": 2, "PBE0": 2, "ωB97M-V": 2, "Hartree–Fock": 2, "MP2": 2, "CCSD(T)": 2}, "starts_tried": 25}, {"distance_Å": 0.7, "screening": 0.0215, "electrons": "40 σ, 46 π, 20 δ", "spin": 2, "S²": 2.01, "highest_filled_level_eV": -4.48, "dipole_D": 0.28, "next_configuration_eV": 0.79, "starts_tried": 26}, {"distance_Å": 0.8, "screening": 0.0157, "electrons": "42 σ, 46 π, 18 δ", "spin": 4, "S²": 6.01, "highest_filled_level_eV": -3.82, "dipole_D": -1.01, "next_configuration_eV": 0.51, "starts_tried": 27}, {"distance_Å": 0.9, "screening": 0.0113, "electrons": "43 σ, 47 π, 16 δ", "spin": 0, "S²": 1.6, "highest_filled_level_eV": -3.13, "dipole_D": 0.83, "spin_in_other_methods": {"LDA": 2, "PBE0": 2, "ωB97M-V": 2, "CCSD(T)": 2}, "next_configuration_eV": 0.14, "starts_tried": 24}, {"distance_Å": 1.0, "screening": 0.00813, "electrons": "42 σ, 48 π, 16 δ", "spin": 0, "S²": 0.0, "highest_filled_level_eV": -3.52, "dipole_D": 1.71, "starts_tried": 16}, {"distance_Å": 1.1, "screening": 0.00594, "electrons": "42 σ, 48 π, 16 δ", "spin": 0, "S²": 0.0, "highest_filled_level_eV": -3.82, "dipole_D": 2.98, "starts_tried": 14}, {"distance_Å": 1.2, "screening": 0.00443, "electrons": "42 σ, 48 π, 16 δ", "spin": 0, "S²": 0.0, "highest_filled_level_eV": -3.98, "dipole_D": 3.93, "starts_tried": 11}, {"distance_Å": 1.3, "screening": 0.00335, "electrons": "42 σ, 48 π, 16 δ", "spin": 0, "S²": 0.0, "highest_filled_level_eV": -4.06, "dipole_D": 4.5, "starts_tried": 11}, {"distance_Å": 1.4, "screening": 0.00254, "electrons": "42 σ, 48 π, 16 δ", "spin": 0, "S²": 0.0, "highest_filled_level_eV": -4.09, "dipole_D": 4.81, "starts_tried": 11}, {"distance_Å": 1.5, "screening": 0.00192, "electrons": "42 σ, 48 π, 16 δ", "spin": 0, "S²": 0.0, "highest_filled_level_eV": -4.09, "dipole_D": 5.01, "starts_tried": 11}, {"distance_Å": 1.6, "screening": 0.00144, "electrons": "42 σ, 48 π, 16 δ", "spin": 0, "S²": 0.0, "highest_filled_level_eV": -4.08, "dipole_D": 5.19, "starts_tried": 7}, {"distance_Å": 1.8, "screening": 0.000784, "electrons": "42 σ, 48 π, 16 δ", "spin": 0, "S²": 0.0, "highest_filled_level_eV": -4.02, "dipole_D": 5.54, "starts_tried": 7}, {"distance_Å": 2.0, "screening": 0.000409, "electrons": "42 σ, 48 π, 16 δ", "spin": 0, "S²": 0.0, "highest_filled_level_eV": -3.92, "dipole_D": 5.95, "starts_tried": 7}, {"distance_Å": 2.2, "screening": 0.000202, "electrons": "42 σ, 48 π, 16 δ", "spin": 0, "S²": 0.0, "highest_filled_level_eV": -3.8, "dipole_D": 6.41, "starts_tried": 10}, {"distance_Å": 2.4, "screening": 9.26e-05, "electrons": "42 σ, 48 π, 16 δ", "spin": 0, "S²": 0.0, "highest_filled_level_eV": -3.68, "dipole_D": 6.95, "next_configuration_eV": 0.63, "starts_tried": 12}, {"distance_Å": 2.6, "screening": 3.16e-05, "electrons": "43 σ, 47 π, 16 δ", "spin": 2, "S²": 2.01, "highest_filled_level_eV": -3.39, "dipole_D": 7.07, "spin_in_other_methods": {"LDA": 0, "ωB97M-V": 0, "MP2": 0, "CCSD(T)": 0}, "next_configuration_eV": 0.1, "starts_tried": 17}, {"distance_Å": 2.8, "screening": -3.02e-05, "electrons": "43 σ, 47 π, 16 δ", "spin": 2, "S²": 2.01, "highest_filled_level_eV": -3.15, "dipole_D": 8.12, "next_configuration_eV": 0.57, "starts_tried": 17}, {"distance_Å": 3.0, "screening": -6.75e-05, "electrons": "43 σ, 47 π, 16 δ", "spin": 2, "S²": 2.01, "highest_filled_level_eV": -2.95, "dipole_D": 9.11, "next_configuration_eV": 0.24, "starts_tried": 19}]}, "convergence_with_the_basis": [{"distance_Å": 0.5, "r²SCAN_eV": {"double_zeta": 3777.7, "triple_zeta": 3721.1, "quadruple_zeta": 3689.3}, "triple_over_quadruple_in_%": 0.9}, {"distance_Å": 1.0, "r²SCAN_eV": {"double_zeta": 334.7, "triple_zeta": 328.3, "quadruple_zeta": 327.1}, "triple_over_quadruple_in_%": 0.4}, {"distance_Å": 1.6, "r²SCAN_eV": {"double_zeta": 36.63, "triple_zeta": 36.31, "quadruple_zeta": 36.06}, "triple_over_quadruple_in_%": 0.7}, {"distance_Å": 2.2, "r²SCAN_eV": {"double_zeta": 3.896, "triple_zeta": 3.714, "quadruple_zeta": 3.658}, "triple_over_quadruple_in_%": 1.5}], "against_VASP": {"about": "How close VASP's PAW files can come. These are other runs than those above: r²SCAN without spin and with Fermi smearing of 0.3 eV, for the pair and its atoms, so that both codes treat spin and occupations alike. The values are free energies. VASP had its PBE-made files, a cubic box of 11 Å and the stated cutoff. Its error is against PySCF with all electrons, and includes those of its frozen cores, its overlapping spheres, its cutoff and its box, and that of PySCF's basis. The box's reached 3.5% in tests with Cs, at 3 eV. VASP's error is given as a percentage only where the all-electron repulsion is over 3 eV. A null is a run that didn't converge or finish, as VASP's may not where its spheres overlap far.", "values": [{"distance_Å": 1.1, "all_electrons_eV": 217.6, "VASP_eV": {"Sb and Cs_sv at 400 eV": 186.9, "Sb_sv_GW and Cs_sv_GW at 900 eV": 262.8}, "error_in_%": {"Sb and Cs_sv at 400 eV": -14.1, "Sb_sv_GW and Cs_sv_GW at 900 eV": 20.8}}, {"distance_Å": 1.2, "all_electrons_eV": 148.6, "VASP_eV": {"Sb and Cs_sv at 400 eV": 143.2, "Sb_sv_GW and Cs_sv_GW at 900 eV": 187.6}, "error_in_%": {"Sb and Cs_sv at 400 eV": -3.6, "Sb_sv_GW and Cs_sv_GW at 900 eV": 26.3}}, {"distance_Å": 1.3, "all_electrons_eV": 103.4, "VASP_eV": {"Sb and Cs_sv at 400 eV": 107.0, "Sb_sv_GW and Cs_sv_GW at 900 eV": 131.6}, "error_in_%": {"Sb and Cs_sv at 400 eV": 3.5, "Sb_sv_GW and Cs_sv_GW at 900 eV": 27.2}}, {"distance_Å": 1.4, "all_electrons_eV": 72.67, "VASP_eV": {"Sb and Cs_sv at 400 eV": 78.07, "Sb_sv_GW and Cs_sv_GW at 900 eV": 89.8}, "error_in_%": {"Sb and Cs_sv at 400 eV": 7.4, "Sb_sv_GW and Cs_sv_GW at 900 eV": 23.6}}, {"distance_Å": 1.5, "all_electrons_eV": 51.09, "VASP_eV": {"Sb and Cs_sv at 400 eV": 55.78, "Sb_sv_GW and Cs_sv_GW at 900 eV": 60.33}, "error_in_%": {"Sb and Cs_sv at 400 eV": 9.2, "Sb_sv_GW and Cs_sv_GW at 900 eV": 18.1}}, {"distance_Å": 1.6, "all_electrons_eV": 35.73, "VASP_eV": {"Sb and Cs_sv at 400 eV": 39.21, "Sb_sv_GW and Cs_sv_GW at 900 eV": 40.42}, "error_in_%": {"Sb and Cs_sv at 400 eV": 9.7, "Sb_sv_GW and Cs_sv_GW at 900 eV": 13.1}}, {"distance_Å": 1.8, "all_electrons_eV": 17.02, "VASP_eV": {"Sb and Cs_sv at 400 eV": 18.66, "Sb_sv_GW and Cs_sv_GW at 900 eV": 18.04}, "error_in_%": {"Sb and Cs_sv at 400 eV": 9.6, "Sb_sv_GW and Cs_sv_GW at 900 eV": 6.0}}, {"distance_Å": 2.0, "all_electrons_eV": 7.678, "VASP_eV": {"Sb and Cs_sv at 400 eV": 8.445, "Sb_sv_GW and Cs_sv_GW at 900 eV": 8.009}, "error_in_%": {"Sb and Cs_sv at 400 eV": 10.0, "Sb_sv_GW and Cs_sv_GW at 900 eV": 4.3}}, {"distance_Å": 2.2, "all_electrons_eV": 3.1, "VASP_eV": {"Sb and Cs_sv at 400 eV": 3.499, "Sb_sv_GW and Cs_sv_GW at 900 eV": 3.257}, "error_in_%": {"Sb and Cs_sv at 400 eV": 12.9, "Sb_sv_GW and Cs_sv_GW at 900 eV": 5.0}}, {"distance_Å": 2.4, "all_electrons_eV": 0.833, "VASP_eV": {"Sb and Cs_sv at 400 eV": 1.077, "Sb_sv_GW and Cs_sv_GW at 900 eV": 0.952}}]}, "run_times": ["a free atom's levels in PySCF, in r²SCAN and then Hartree–Fock, to choose its frozen core, 2 runs (1 atoms): 6 to 17 s each on 16 vCPUs (AMD EPYC).", "all-electron runs of a free atom in PySCF: a search of its configurations in r²SCAN, and then LDA, PBE0, ωB97M-V, Hartree–Fock, MP2 and CCSD(T), 2 runs (1 atoms): 43 to 137 s each on 16 vCPUs (AMD EPYC).", "all-electron runs of the pair at each distance in PySCF: a search of its configurations in r²SCAN, and then LDA, PBE0, ωB97M-V, Hartree–Fock, MP2 and CCSD(T) (2 atoms): 6,202 s on 32 vCPUs (AMD EPYC).", "a search of the pair's configurations, in all-electron Hartree–Fock in PySCF (2 atoms): 1,722 s on 32 vCPUs (AMD EPYC).", "all-electron r²SCAN single points without spin in PySCF, of the pair and its atoms (2 atoms): 203 s on 16 vCPUs (AMD EPYC)."]}